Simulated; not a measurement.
{"formula": "NaHgRhF6", "space_group": "P-31c", "property": "spin–orbit splittings at the band edges", "method": {"name": "r²SCAN with spin–orbit coupling", "program": "dft", "known_error": "In our tests on 11 semiconductors with no atom heavier than tellurium, r²SCAN's split-off energies were typically 5% under the measured ones (in Carrier and Wei, arXiv:cond-mat/0403409), while its gaps are usually too narrow, and its spin splittings have had only one test against measurement (Sakano et al., arXiv:1205.3005)."}, "notes": ["The bands, and so the gap, were made self-consistent with spin–orbit coupling, with no atom moved.", "The crystal has an inversion, which with time reversal keeps every level twofold, so no band's spins are split.", "Coordinates of k are in the reciprocal axes of the conventional cell.", "The remaining notes are on the crystal's structure and ground state.", "In our tests on compounds of Rh, Ir, Pd, Pt or Au with oxygen or a halogen, the gap in r²SCAN was typically 30 to 50% narrower than HSE06's, which may itself be too wide."], "structure": {"cell": {"a": 5.542, "c": 9.368}, "sites": [["Na", "2c", "1/3", "2/3", 0.25], ["Hg", "2b", 0, 0, 0], ["Rh", "2d", "2/3", "1/3", 0.25], ["F", "12i", 0.0352, 0.371, 0.6318]], "relaxed_in": "r²SCAN", "starting_structure": "a calculated one from the Alexandria database"}, "values": {"r²SCAN_gap_without_the_coupling_eV": 1.63, "r²SCAN_gap_with_the_coupling_eV": 1.53, "valence_top_at": "Γ", "conduction_bottom_at": "near k = (0.67, −0.33, 0.33)", "valence_spin_splitting_meV": 0, "valence_spin_splitting_coefficient_α_eV_Å": 0, "conduction_spin_splitting_meV": 0, "conduction_spin_splitting_coefficient_α_eV_Å": 0}, "ground_state": {"method": "r²SCAN", "program": "dft", "energy_above_hull_meV_per_atom": 11, "magnetic_order": "none"}, "notes_on_the_results": {"notes": ["Without the coupling, neither edge is a threefold level that lies clear of the other bands, so no split-off energy is given."]}, "run_times": {"this_property": ["r²SCAN+SOC single point with band energies (18 atoms, 48 k-points, with a search for the band edges over many further k-points): 11 s on 16 vCPUs (Intel Xeon)."]}}